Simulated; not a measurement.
{"formula": "CaV2Ir2", "space_group": "I4/mmm", "property": "altermagnetism and spin splitting", "method": {"name": "r²SCAN", "program": "dft", "known_error": "Its classing of a given order agreed with a second analysis for all 137 antiferromagnets in our tests, so it is as sure as the calculated order and structure."}, "notes": ["In the calculated order, spins are opposed in all of the V–V pairs at 3.00 Å and in none at 4.24 Å. The real crystal's pattern can be another.", "The values leave out spin–orbit coupling."], "caution": "The crystal's structure or ground state is in some doubt; see the notes after the results.", "values": {"is_altermagnet": false, "largest_spin_moment_within_a_sphere_μB": 0.97}, "structure": {"cell": {"a": 4.239, "c": 10.127}, "sites": [["Ca", "2a", 0, 0, 0], ["V", "4d", 0, 0.5, 0.25], ["Ir", "4e", 0, 0, 0.3724]], "relaxed_in": "r²SCAN", "starting_structure": "a calculated one from the Alexandria database"}, "ground_state": {"method": "r²SCAN", "program": "dft", "energy_above_hull_meV_per_atom": 42, "magnetic_order": "antiferromagnetic"}, "notes_on_the_results": {"notes": ["It isn't an altermagnet, since an inversion takes one spin's atoms to the other's, which makes the two spins' bands the same at every k-point. None of the orders that were searched is one.", "The remaining notes are on the crystal's structure and ground state.", "Only some starts reach its moments, and DFT often gives such a metal moments that the real one lacks, so this one's may not be real."]}}